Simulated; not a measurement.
{"formula": "Fr2NpF6", "space_group": "P-3m1", "property": "refractive index and optical absorption", "method": {"name": "r²SCAN by independent particles, moved to HSE06's gap, without excitons, local fields, phonons or spin–orbit coupling", "program": "dft", "known_error": "We have no test on magnets, and in our tests on 54 other crystals with direct gaps over 1.2 eV, it missed the refractive index measured below the gap by 3% on average."}, "notes": ["Spin–orbit coupling, which is left out, splits a partly filled f shell, and may change the gap and this spectrum markedly.", "The onsets share the error of HSE06's gap. We have no test on such magnets, and in our tests on four magnetic dioxides of actinides HSE06 missed the measured gap by 0.3 eV on average.", "The remaining notes are on the crystal's structure and ground state.", "Nearly all the compounds of Fr from which the hull is built are copies of like elements' compounds, so a missing competing phase is likelier than usual.", "A partly filled 5f shell has several states in r²SCAN, and a calculation can end in one that is up to 0.1 eV per atom above the lowest, with another gap and another ranking of the magnetic orders.", "The ground state's moments on neptunium are the spins alone, without the orbital moments that spin–orbit coupling brings. The real moments on neptunium, and their order, may be quite different, or they may vanish.", "r²SCAN puts the filled 5f levels of neptunium too high and the empty ones too low, so the real gap may be much wider than r²SCAN's, as it was by 1.5 to 2 eV in our tests of three dioxides. Spin–orbit coupling, which is left out, splits the 5f bands of neptunium, and may change the band gap markedly.", "r²SCAN can choose the wrong magnetic order, or give one to a crystal that really has none."], "caution": "Some of these results are doubtful; see the notes after them.", "values": {"refractive_index_at_long_wavelengths": 1.54, "electronic_permittivity": 2.38, "refractive_index_at_589_nm": 1.55, "refractive_index_at_589_nm_by_polarisation": {"across c": 1.56, "along c": 1.54}, "birefringence_at_long_wavelengths": 0.02, "birefringence_at_589_nm": 0.021, "abbe_number": 82, "onset_of_direct_absorption_at_1_per_μm_eV": 7.57, "onset_above_band_gap_eV": 3.42, "onset_of_direct_absorption_at_10_per_μm_eV": 8.01, "direct_absorption_at_589_nm_per_μm": 0, "efficiency_of_an_ideal_solar_cell_0.5_μm_thick_by_direct_absorption_percent": 0.0}, "structure": {"cell": {"a": 6.721, "c": 5.055}, "sites": [["Fr", "2d", "1/3", "2/3", 0.2996], ["Np", "1a", 0, 0, 0], ["F", "6i", 0.1573, 0.8427, 0.7691]], "relaxed_in": "r²SCAN", "starting_structure": "a guess, made by putting other elements into another crystal's structure, with its cell estimated from like compounds, by learned potentials and a fit to DFT's volumes"}, "ground_state": {"method": "r²SCAN", "program": "dft", "energy_above_hull_meV_per_atom": 0, "magnetic_order": "antiferromagnetic", "kind_of_order_is_decided_in_this_method": false}, "notes_on_the_results": {"notes": ["Every transition is moved up by 2.17 eV, which makes the least direct gap 4.15 eV, as in HSE06. That is also its band gap.", "The transition across r²SCAN's least direct gap is forbidden or nearly so: its Kane energy 2|p|²/m is under 0.01 eV. No transition at that point up to 3.0 eV higher has a mean Kane energy of 1 eV.", "Direct absorption that is under 1 per μm, but can still matter in a thick piece, begins at the least direct gap of 4.15 eV.", "Some polarisation reaches 1 per μm at 7.52 eV, and at 7.88 eV all of them do, a spread of 0.36 eV. By axis, it is first reached at 7.53 eV across c and 7.79 eV along c.", "Up to 11 eV, the mean ε₂, smoothed by 0.1 eV, has peaks of 1.4 at 8.2 eV, 1.3 at 9.1 eV, 1.7 at 9.6 eV and 1.2 at 10.6 eV.", "The shift exceeds the gap that it corrects, so the strength of the absorption near the edge is uncertain. Where that absorption is strong, the index is uncertain too, even at long wavelengths. In a magnet one shift for all transitions is crude, and those within an ion's own shell, which colour many such crystals, are missing. With Np, spin–orbit coupling could lower the edge by anything from almost nothing to about 1.2 eV, and no value from this spectrum is corrected for that. If p, d or f levels of Np form a band edge, spin–orbit coupling mixes them, which can brighten a weak or forbidden transition, though not one that parity forbids, and can shrink the spread between polarisations. r²SCAN misplaces the f levels of Np, so the transitions from or to them are unreliable.", "The remaining notes are on the crystal's structure and ground state.", "The magnetic order is undecided, since the states that were compared may fill their orbitals differently."]}, "run_times": {"this_property": ["HSE06 single point with band energies, 2 runs (18 atoms, 16 k-points, bands at 6 k-points, spin-polarised): 5.2 to 9.7 min each on 32 vCPUs (Intel Xeon).", "PBEsol+U single point, 3 runs (18 atoms, 8 k-points, spin-polarised): 17 s to 1.7 min each on 4 vCPUs (Intel Xeon), summing to 2.3 min.", "PBEsol+U search for the lowest filling of the orbitals (18 atoms, 8 k-points, spin-polarised, light settings): 4.4 min on 4 vCPUs (Intel Xeon).", "r²SCAN single point with independent-particle optics, 2 runs (18 atoms, 96 k-points, spin-polarised): 1.7 min (1 k-point for the optics, 54 empty bands) and 10 min (99 empty bands, k·p interpolation between the k-points) on 16 vCPUs (AMD EPYC).", "Together these used 12 vCPU-hours."]}}